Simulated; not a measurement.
{"material": "amorphous SiO₂/largely crystalline HfO₂ with an oxide layer of 75% La and 25% Hg", "family": "dipole layers between amorphous silica and largely crystalline hafnia", "design": {"dopant": "La", "codopant": "Hg", "share": 25}, "added_cations_1e14_per_cm2": {"Hg": 1.81, "La": 5.44}, "method": "Learned potentials made this structure. NEP89 quenched the two films, and PET-MAD relaxed them, and then, with every mass set to 25 u, melted the middle of the stack at 5000 K, held it at 3200 K for 4.5 ps, cooled it to 1400 K in 9 ps and then to 100 K, and relaxed it. r²SCAN at 500 eV (PAW, Γ point, dipole correction) then relaxed it for up to 12 steps, towards 0.12 eV/Å. Atoms tagged 0 stayed where the potentials put them, and those tagged 2 moved as one body. The undoped stacks' and crystalline oxides' values were calculated beforehand in the DFT code, with the same PAW files. A threshold shift is the vacuum step of a blank, which is the same stack with a layer of HfO₂, less this stack's.", "check_against_measurements": "This method missed its check: for six elements, differences between mean shifts were 0.32 V off, where 0.25 was allowed and predicting no change gives 0.44. That supports a large change's direction, and not its size. The other quantities are unchecked. No measured shift was compared for Hg.", "limits": "There is no silicon channel, gate metal or fixed charge, and the layer was put at the interface by hand. The potentials have no explicit long-range electrostatics. PET-MAD's energies favour large dipoles more than r²SCAN's do, so it probably exaggerates differences between layers. The slab's free faces can set its gap. The melt's height is fixed by an assumed volume for each oxide, which the added thickness mostly repeats.", "note": "This is one small glass. Its step scatters from glass to glass by 0.6 to 1.2 V, depending on the layer, so only the mean of many is a prediction. A state's shares are as the DFT code divides it among the atoms, and another division would give other shares.", "zero_of_the_shifts": "The blank only adds HfO₂ to HfO₂, which should shift nothing, yet its vacuum step lies 0.26 ± 0.05 V from that of the stack with no layer, for an unknown cause. So the zero of these shifts is unsure by about that much, and those from the blank were mostly more negative than the measured ones.", "threshold_shift_of_all_cells_V": {"mean": -0.756, "standard_error": 0.068, "cells": 102, "mean_from_the_stack_with_no_layer": -0.483}, "r2SCAN": {"vacuum_step_hafnia_less_silica_eV": -0.793, "slab_gap_eV": 3.303, "highest_filled_state_shares": {"Si": 0.0, "O": 0.95, "Hf": 0.04, "La": 0.0, "Hg": 0.0}, "lowest_empty_state_shares": {"Si": 0.05, "O": 0.51, "Hf": 0.0, "La": 0.06, "Hg": 0.38}, "threshold_shift_V": -1.073, "largest_force_left_eV_per_angstrom": 0.049, "dopants": {"Hg": {"effective_coordination_number": 2.16, "oxygen_bond_angstrom": 2.035, "share_of_its_oxygens_on_Si": 0.75, "share_of_its_oxygens_on_Hf": 0.0}, "La": {"effective_coordination_number": 5.2, "oxygen_bond_angstrom": 2.406, "share_of_its_oxygens_on_Si": 0.75, "share_of_its_oxygens_on_Hf": 0.32}}, "Si_O_Si_bridges": 39, "oxygens_on_one_Si": 19, "O_O_bonds": 0}, "structure_from_the_learned_potentials": {"cell_angstrom": [10.5, 10.5, 29.0], "elements": "Si O O O O Si O Si O O O O O O O O Si O O O O Si Si O Si Si Si Si O O O O O O O O O Si O O O Si Si O O O Si O Si Si Si Si O O Si O O O O O O O Si Si O O Si Si O Si O O O O O O O Hf O O O O O O Hf Hf Hf Hf Hf Hf Hf O O Hf Hf Hf Hf Hf Hf Hf Hf Hf Hf O O O O O Hf O O O Hf O O Hf O O O O O O O O O O O O O Hf O O Hf O O O O O Hf O O O O O O La La La O Hg O O La La O O O O O O La O Hg", "tags": "0000011001100101111111111000100010000001101111100111010010010100111111102211121211121211122221211111122122122111212211122212221222112222111221121111111111111111111", "positions_angstrom": [[9.438, 1.567, 7.21], [3.667, 6.087, 7.369], [10.252, 8.343, 5.589], [7.912, 2.169, 7.363], [0.241, 3.894, 8.491], [4.138, 10.379, 13.383], [6.5, 2.412, 11.864], [0.986, 3.529, 7.117], [6.335, 0.138, 7.124], [8.224, 4.036, 13.096], [2.713, 0.278, 12.691], [3.45, 8.221, 8.892], [4.907, 9.695, 5.232], [0.644, 4.157, 15.35], [9.073, 8.654, 8.089], [1.923, 7.698, 13.54], [10.097, 4.094, 16.571], [5.631, 4.405, 13.742], [2.11, 2.284, 16.291], [6.504, 7.238, 12.725], [4.645, 1.07, 14.372], [7.879, 7.658, 11.999], [5.992, 1.3, 15.247], [0.491, 6.492, 18.172], [10.402, 5.066, 9.535], [6.342, 1.71, 7.479], [2.511, 9.424, 8.302], [1.383, 8.343, 5.793], [1.351, 5.523, 10.085], [2.467, 2.821, 7.24], [5.47, 8.047, 7.173], [5.261, 2.635, 6.663], [2.124, 6.031, 19.992], [9.355, 0.16, 6.429], [1.267, 4.969, 6.443], [10.402, 2.577, 6.354], [9.43, 6.233, 8.829], [3.481, 10.419, 5.644], [10.253, 1.352, 8.604], [1.755, 10.261, 9.456], [5.076, 6.376, 9.41], [2.72, 5.62, 6.123], [6.74, 3.333, 13.12], [9.577, 4.337, 10.756], [5.782, 1.974, 9.009], [8.948, 6.414, 12.214], [1.94, 3.196, 14.978], [7.583, 8.795, 5.844], [6.082, 9.27, 6.309], [2.314, 1.844, 12.161], [4.099, 5.121, 13.696], [9.354, 7.772, 9.433], [2.229, 6.995, 5.359], [9.745, 0.064, 10.772], [9.071, 9.065, 6.5], [2.196, 9.582, 5.074], [9.122, 5.404, 16.587], [1.453, 8.596, 7.399], [3.56, 4.339, 5.456], [8.03, 8.017, 10.404], [3.37, 10.364, 7.284], [0.225, 8.019, 10.25], [4.518, 7.212, 8.181], [3.714, 2.834, 6.143], [7.015, 2.301, 14.384], [6.99, 4.943, 11.038], [3.044, 7.746, 14.77], [8.434, 4.954, 11.716], [1.668, 2.48, 13.529], [0.446, 0.71, 9.939], [1.154, 1.726, 11.012], [3.457, 1.497, 5.213], [0.324, 9.85, 21.9], [3.828, 2.076, 22.108], [8.844, 5.999, 19.401], [9.086, 0.775, 20.132], [3.665, 5.419, 12.193], [7.326, 0.604, 23.488], [5.557, 3.43, 20.291], [7.322, 9.85, 21.901], [8.762, 8.213, 15.931], [5.707, 5.968, 19.815], [2.034, 0.71, 19.873], [5.574, 7.011, 23.919], [7.333, 4.822, 19.928], [3.826, 0.602, 23.487], [9.035, 2.242, 18.708], [7.423, 9.958, 19.805], [2.269, 7.464, 18.309], [2.075, 8.441, 22.384], [9.075, 3.194, 22.404], [9.073, 4.568, 23.873], [2.076, 1.754, 23.924], [9.142, 7.35, 17.721], [5.575, 8.441, 22.384], [0.245, 10.075, 19.741], [2.168, 2.171, 18.369], [5.53, 2.124, 18.602], [5.557, 7.48, 18.467], [3.809, 4.842, 19.761], [3.818, 10.097, 19.75], [7.324, 5.86, 23.498], [3.824, 5.861, 23.498], [9.92, 0.321, 14.198], [9.074, 7.01, 23.919], [5.573, 9.815, 23.851], [9.067, 2.807, 16.537], [2.073, 4.568, 23.873], [5.576, 3.193, 22.405], [4.169, 6.546, 14.551], [3.842, 6.233, 18.195], [5.631, 0.651, 19.979], [0.324, 5.86, 23.497], [5.608, 8.656, 20.249], [3.823, 4.601, 21.919], [0.326, 0.604, 23.487], [7.394, 8.535, 18.306], [0.19, 1.159, 18.185], [4.008, 8.777, 18.211], [0.324, 4.602, 21.917], [5.574, 4.569, 23.872], [7.325, 4.603, 21.918], [2.028, 8.698, 20.011], [0.325, 2.079, 22.108], [9.078, 9.813, 23.852], [2.074, 7.01, 23.917], [3.847, 0.988, 18.222], [3.825, 7.324, 22.102], [0.324, 7.324, 22.1], [9.075, 8.44, 22.384], [9.13, 3.554, 20.267], [7.502, 0.95, 18.213], [2.077, 3.193, 22.404], [9.076, 1.753, 23.926], [7.324, 7.324, 22.101], [7.327, 2.078, 22.109], [0.276, 3.815, 18.081], [7.233, 3.585, 18.352], [0.372, 5.068, 19.748], [5.578, 1.753, 23.926], [2.076, 9.816, 23.852], [4.003, 9.066, 14.378], [9.109, 8.751, 20.316], [3.82, 9.849, 21.899], [3.212, 4.175, 14.663], [4.983, 4.277, 10.402], [8.429, 0.632, 12.429], [2.187, 7.23, 11.036], [3.62, 2.521, 11.544], [0.546, 9.211, 13.797], [5.73, 2.248, 16.516], [5.248, 10.052, 12.237], [6.99, 4.38, 16.163], [6.637, 8.092, 14.798], [2.37, 7.793, 16.209], [8.321, 8.93, 12.93], [6.428, 6.547, 16.825], [10.352, 9.028, 17.99], [6.838, 10.434, 15.391], [1.963, 3.5, 20.094], [9.164, 10.469, 16.352], [3.88, 3.467, 18.331], [5.306, 0.723, 10.55]]}, "structure_after_r2SCAN": {"cell_angstrom": [10.5, 10.5, 29.0], "elements": "Si O O O O Si O Si O O O O O O O O Si O O O O Si Si O Si Si Si Si O O O O O O O O O Si O O O Si Si O O O Si O Si Si Si Si O O Si O O O O O O O Si Si O O Si Si O Si O O O O O O O Hf O O O O O O Hf Hf Hf Hf Hf Hf Hf O O Hf Hf Hf Hf Hf Hf Hf Hf Hf Hf O O O O O Hf O O O Hf O O Hf O O O O O O O O O O O O O Hf O O Hf O O O O O Hf O O O O O O La La La O Hg O O La La O O O O O O La O Hg", "tags": "0000011001100101111111111000100010000001101111100111010010010100111111102211121211121211122221211111122122122111212211122212221222112222111221121111111111111111111", "positions_angstrom": [[9.438, 1.567, 7.21], [3.667, 6.087, 7.369], [10.252, 8.343, 5.589], [7.912, 2.169, 7.363], [0.241, 3.894, 8.491], [4.182, 10.57, 13.279], [6.675, 2.553, 11.678], [0.986, 3.529, 7.117], [6.335, 0.138, 7.124], [8.517, 4.22, 13.207], [2.787, 0.488, 12.548], [3.45, 8.221, 8.892], [4.907, 9.695, 5.232], [0.831, 4.447, 15.095], [9.073, 8.654, 8.089], [2.009, 7.889, 13.371], [10.275, 4.364, 16.305], [5.776, 4.635, 13.591], [2.224, 2.486, 16.029], [6.653, 7.33, 12.707], [4.728, 1.312, 14.161], [7.989, 7.828, 11.976], [6.118, 1.594, 14.958], [0.646, 6.751, 17.952], [10.492, 5.127, 9.486], [6.342, 1.71, 7.479], [2.511, 9.424, 8.302], [1.383, 8.343, 5.793], [1.476, 5.585, 9.892], [2.467, 2.821, 7.24], [5.47, 8.047, 7.173], [5.261, 2.635, 6.663], [2.295, 6.28, 19.74], [9.355, 0.16, 6.429], [1.267, 4.969, 6.443], [10.402, 2.577, 6.354], [9.43, 6.233, 8.829], [3.481, 10.419, 5.644], [10.253, 1.352, 8.604], [1.805, 10.289, 9.451], [5.156, 6.386, 9.372], [2.72, 5.62, 6.123], [6.944, 3.7, 12.791], [9.748, 4.499, 10.812], [5.809, 2.003, 8.995], [9.144, 6.652, 12.239], [2.09, 3.442, 14.752], [7.583, 8.795, 5.844], [6.082, 9.27, 6.309], [2.413, 2.032, 11.978], [4.267, 5.333, 13.544], [9.394, 7.781, 9.412], [2.229, 6.995, 5.359], [9.904, 0.124, 10.838], [9.071, 9.065, 6.5], [2.196, 9.582, 5.074], [9.311, 5.674, 16.336], [1.453, 8.596, 7.399], [3.56, 4.339, 5.456], [8.067, 8.035, 10.362], [3.37, 10.364, 7.284], [0.268, 8.044, 10.197], [4.518, 7.212, 8.181], [3.714, 2.834, 6.143], [7.1, 2.574, 14.088], [7.156, 4.922, 11.418], [3.12, 7.944, 14.601], [8.722, 5.146, 11.862], [1.799, 2.769, 13.289], [0.523, 0.769, 9.918], [1.263, 1.898, 10.833], [3.457, 1.497, 5.213], [0.492, 10.123, 21.603], [3.996, 2.349, 21.812], [8.985, 6.265, 19.13], [9.241, 1.046, 19.858], [3.803, 5.535, 12.026], [7.495, 0.877, 23.192], [5.722, 3.69, 19.995], [7.491, 10.123, 21.605], [8.906, 8.471, 15.694], [5.875, 6.227, 19.555], [2.212, 0.971, 19.591], [5.743, 7.284, 23.623], [7.493, 5.077, 19.631], [3.994, 0.875, 23.191], [9.195, 2.51, 18.439], [7.577, 10.221, 19.51], [2.427, 7.698, 18.093], [2.243, 8.714, 22.088], [9.244, 3.467, 22.108], [9.242, 4.841, 23.577], [2.245, 2.027, 23.627], [9.316, 7.613, 17.477], [5.744, 8.714, 22.088], [0.415, 10.351, 19.46], [2.335, 2.418, 18.096], [5.694, 2.383, 18.311], [5.711, 7.714, 18.208], [3.977, 5.086, 19.475], [3.993, 10.354, 19.453], [7.493, 6.133, 23.202], [3.993, 6.134, 23.202], [10.118, 0.564, 14.02], [9.243, 7.282, 23.623], [5.742, 10.088, 23.555], [9.257, 3.068, 16.256], [2.241, 4.841, 23.576], [5.745, 3.466, 22.108], [4.263, 6.788, 14.336], [4.004, 6.475, 17.937], [5.8, 0.916, 19.688], [0.493, 6.133, 23.201], [5.769, 8.924, 19.957], [3.992, 4.874, 21.623], [0.494, 0.877, 23.191], [7.538, 8.792, 18.019], [0.35, 1.418, 17.934], [4.165, 9.018, 17.924], [0.492, 4.875, 21.621], [5.743, 4.842, 23.576], [7.494, 4.875, 21.622], [2.195, 8.966, 19.757], [0.494, 2.352, 21.812], [9.246, 10.086, 23.556], [2.242, 7.283, 23.621], [4.018, 1.236, 17.933], [3.994, 7.597, 21.806], [0.492, 7.596, 21.804], [9.244, 8.712, 22.088], [9.299, 3.825, 19.981], [7.676, 1.199, 17.928], [2.245, 3.466, 22.108], [9.244, 2.026, 23.63], [7.493, 7.596, 21.805], [7.496, 2.351, 21.813], [0.453, 4.077, 17.807], [7.409, 3.828, 18.065], [0.535, 5.326, 19.478], [5.746, 2.026, 23.63], [2.245, 10.088, 23.556], [4.019, 9.315, 14.32], [9.275, 9.012, 20.01], [3.989, 10.122, 21.603], [3.387, 4.386, 14.503], [5.101, 4.289, 10.323], [8.508, 0.891, 12.383], [2.256, 7.249, 10.992], [3.733, 2.652, 11.321], [0.645, 9.406, 13.599], [5.879, 2.516, 16.248], [5.265, 10.084, 12.166], [7.21, 4.596, 15.824], [6.73, 8.372, 14.698], [2.425, 7.952, 16.017], [8.352, 9.162, 12.819], [6.573, 6.766, 16.57], [10.531, 9.289, 17.72], [6.988, 10.739, 15.094], [2.13, 3.759, 19.812], [9.326, 10.729, 16.143], [4.035, 3.716, 18.044], [5.409, 0.758, 10.531]]}, "run_times": ["melt and quench of 2 cells with the learned potential PET-MAD, 64 runs (163 atoms): 2,840 to 6,545 s each on 4 vCPUs (AMD EPYC, Intel Xeon).", "r²SCAN relaxation, 112 runs (163 atoms): 130 to 1,193 s each on 16 vCPUs (AMD EPYC, Intel Xeon).", "HSE06 single point, 4 runs (163 atoms): 837 to 1,008 s each on 16 vCPUs (Intel Xeon)."]}